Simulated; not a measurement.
{"formula": "CaYbGe2N4", "space_group": "I-4", "property": "electric field gradients and quadrupole couplings", "method": {"name": "r²SCAN", "program": "dft", "known_error": "In our tests on 74 crystals, 83 quadrupole couplings of various elements lay typically 10% from the measured ones, and within 25% four times in five, though small ones can be far off."}, "notes": ["The gradients are for atoms at rest. Vzz is the tensor's principal value of largest size. A coupling is the size of eQVzz/h, for the isotope's tabulated quadrupole moment Q (Stone, IAEA, INDC(NDS)-0833, 2021). A site's number counts its element's sites in the structure's order.", "Spin–orbit coupling is left out, which can move the gradients at and beside Yb. In our tests it moved some heavy elements' by next to nothing, and Bi's in Bi₂Se₃ by over half.", "The remaining notes are on the crystal's structure and ground state.", "r²SCAN binds trivalent Yb too weakly, by about 0.6 eV for each Yb atom beyond its usual error, and divalent YbCl₂ by 0.4, in our tests against measurement.", "r²SCAN puts ytterbium's filled 4f states too high, so the real gap may be much wider than r²SCAN's.", "With spin–orbit coupling a gap in r²SCAN is usually too narrow, so it needn't be nearer the real one than the gap without."], "structure": {"cell": {"a": 5.414, "c": 7.187}, "sites": [["Ca", "2a", 0, 0, 0], ["Yb", "2c", 0, 0.5, 0.25], ["Ge", "2b", 0, 0, 0.5], ["Ge", "2d", 0, 0.5, 0.75], ["N", "8g", 0.1713, 0.2499, 0.6248]], "relaxed_in": "r²SCAN", "starting_structure": "a calculated one from the Open Quantum Materials Database"}, "values": {"sites": {"Ca": {"Vzz_1e21_V_per_m2": 5.4, "asymmetry": 0.0, "isotope": "43Ca", "quadrupole_coupling_size_MHz": 5.32, "highest_NQR_line_MHz": 1.14}, "Yb": {"Vzz_1e21_V_per_m2": null}, "Ge1": {"Vzz_1e21_V_per_m2": 4.88, "asymmetry": 0.0, "isotope": "73Ge", "quadrupole_coupling_size_MHz": 23.1, "highest_NQR_line_MHz": 3.86}, "Ge2": {"Vzz_1e21_V_per_m2": 4.96, "asymmetry": 0.0, "isotope": "73Ge", "quadrupole_coupling_size_MHz": 23.5, "highest_NQR_line_MHz": 3.92}, "N": {"Vzz_1e21_V_per_m2": 4.18, "asymmetry": 0.31, "Vzz_axis": "at 30° to its shortest bond (to Ge)", "isotope": "14N", "quadrupole_coupling_size_MHz": 2.06, "highest_NQR_line_MHz": 1.71}}}, "ground_state": {"method": "r²SCAN", "program": "dft", "energy_above_hull_meV_per_atom": 54, "magnetic_order": "none"}, "notes_on_the_results": {"notes": ["In 10²¹ V/m², Vzz comes out as +29.4 (asymmetry 0.00) at Yb. That isn't given as a value, since the f shell may be partly filled, and this calculation can't be relied on for which of its orbitals are filled.", "By Löwdin's projections, N's p orbital along the axis of Vzz holds 1.31 electrons, and the two across it 1.53 each on average. These counts move charge from anions to cations, so they compare only between sites with like neighbours, and to about 0.03 electron. In our tests such counts followed large changes of a gradient, but not always those of about 10%.", "The remaining notes are on the crystal's structure and ground state.", "Spin–orbit coupling takes the ground state's density of states at the Fermi level from 0.00 to 0.93 per eV per atom."]}, "run_times": {"this_property": ["r²SCAN single point with electric field gradients (8 atoms, 7×7×7 k-mesh): 16 s on 4 vCPUs (Intel Xeon).", "r²SCAN single point (8 atoms, 7×7×7 k-mesh): 19 s on 4 vCPUs (Intel Xeon).", "Together these used 2.3 vCPU-minutes."]}}